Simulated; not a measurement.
{"formula": "CsPb2Br5", "space_group": "I4/mcm", "property": "an insulator's quasiparticle gap, as photoemission measures it", "method": {"name": "G₀W₀, starting from the crystal as relaxed in r²SCAN+rVV10", "program": "dft", "settings": {"start": "HSE06"}, "as_run": ["G₀W₀ from HSE06, by the DFT code, on the structure that r²SCAN+rVV10 relaxed in the DFT code, with the screening's full dependence on frequency and without spin–orbit coupling or phonons."], "by_quantity": ["band gap, least direct gap: G₀W₀ from HSE06"], "in_general": "One step of many-body perturbation theory corrects a starting functional's band edges for screened exchange and correlation. Excitons, phonons and spin–orbit coupling, which usually lower absorption edges, are left out. Started from r²SCAN it averaged 0.1 eV above 24 simple solids' measured gaps, and started from HSE06 0.3, scattering by 0.2. From r²SCAN, shallow filled d levels left gaps too narrow, by 1.4 eV in CuCl and 0.5 in ZnO, probably partly because our basis is incomplete. The DFT code calculates the quasiparticle levels. Our own scripts extrapolate them in plane waves and k-points, interpolate the corrections onto the crystal's denser bands, and for heavy atoms may estimate spin–orbit coupling from its effect in r²SCAN."}, "notes": ["G₀W₀ from HSE06, by the DFT code, on the structure that r²SCAN+rVV10 relaxed in the DFT code, with the screening's full dependence on frequency and without spin–orbit coupling or phonons."], "structure": {"cell": {"a": 8.452, "c": 14.983}, "sites": [["Cs", "4a", 0, 0, 0.25], ["Pb", "8h", 0.1653, 0.6653, 0], ["Br", "4c", 0, 0, 0], ["Br", "16l", 0.1527, 0.6527, 0.3691]], "relaxed_in": "r²SCAN+rVV10", "starting_structure": "a calculated one from the Materials Project"}, "values": {"band_gap_by_G₀W₀_from_HSE06_in_eV": 4.99, "least_direct_gap_by_G₀W₀_from_HSE06_in_eV": 5.24, "excess_of_the_least_direct_gap_over_the_band_gap_by_G₀W₀_from_HSE06_in_eV": 0.25}, "notes_on_the_results": {"notes": ["Band gap by G₀W₀: 4.99 eV, indirect, from a point near k = (0.53, 0, 0.02) to the zone-boundary point k = (0, 0, 1). The least direct gap is 5.24 eV, at a point near k = (0.13, 0.13, 1). Here k is in the reciprocal axes of the conventional cell.", "In HSE06, G₀W₀'s two edge states lie 3.87 eV apart. With bare exact exchange in place of HSE06's exchange and correlation they would lie 9.7 eV apart, so screening takes back 4.7 eV. The quasiparticles' weights Z are 0.80 at the top and 0.83 at the bottom.", "Convergence: 16 k-points, with the screening and the empty bands cut off at 100 eV, give an unconverged 4.68 eV. Extrapolating the mesh, from 4 and 16 points, changes that by −0.02 eV. Extrapolating the basis, by runs with harder PAW files and cutoffs of up to 260 eV on a coarser mesh, from r²SCAN, and by a remainder that is fitted to higher cutoffs in small cells, changes it by +0.33 eV. The numerical error is about ±0.08 eV, mostly from the basis.", "Spin–orbit coupling narrows r²SCAN's gap by 0.60 eV."], "on_the_method": {"caveats": ["The numerical error is about ±0.08 eV, mostly from the basis."], "uncertainty_of_the_calculation": {"band gap": "0.08 eV"}}}, "run_times": {"this_calculation": ["G₀W₀@HSE06 quasiparticle energies with their ground state (16 atoms, 4 k-points, 1,287 bands, 100 eV screening cutoff): 1.8 min on 4 vCPUs (AMD EPYC).", "G₀W₀@HSE06 quasiparticle energies with their ground state (16 atoms, 16 k-points, 1,287 bands, 100 eV screening cutoff): 3.3 min on 16 vCPUs (AMD EPYC).", "G₀W₀@r²SCAN quasiparticle energies with their ground state, 2 runs (16 atoms, 1 k-point): 15 s (1,287 bands, 100 eV screening cutoff) and 56 s (1,446 bands, 105 eV screening cutoff) on 4 vCPUs (AMD EPYC).", "G₀W₀@r²SCAN quasiparticle energies with their ground state (16 atoms, 1 k-point, 2,714 bands, 165 eV screening cutoff): 81 s on 16 vCPUs (AMD EPYC).", "G₀W₀@r²SCAN quasiparticle energies with their ground state (16 atoms, 1 k-point, 5,233 bands, 260 eV screening cutoff): 89 s on 60 vCPUs (AMD EPYC).", "r²SCAN+rVV10 single point with band energies (16 atoms, 16 k-points, bands at 2 k-points): 7 s on 4 vCPUs (AMD EPYC).", "r²SCAN single point, 2 runs (16 atoms): 6 s (16 k-points) and 13 s (75 k-points) on 4 vCPUs (AMD EPYC).", "r²SCAN single point with band energies, 4 runs (16 atoms, 16 k-points): from 6 s (bands at 38 k-points) to 30 s (bands at 35 k-points) on 16 vCPUs, summing to 61 s.", "r²SCAN single point with band energies (16 atoms, 16 k-points, bands at 4 k-points): 6 s on 4 vCPUs (AMD EPYC).", "r²SCAN+SOC single point with band energies (16 atoms, 16 k-points, with a search for the band edges over many further k-points): 52 s on 16 vCPUs (Intel Xeon).", "Together these used 3.5 vCPU-hours."]}}